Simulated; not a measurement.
{"formula": "SrP2", "space_group": "P2_1/c", "property": "infrared spectrum", "method": {"name": "r²SCAN, from the harmonic vibrations at Γ and the Born charges", "program": "dft", "known_error": "In our tests of r²SCAN on 200 measured infrared and Raman lines of 41 crystals, half of the frequencies were within 1.6% and nine in ten within 7%, soft ones worst, but no intensity was compared with a measurement."}, "notes": ["By symmetry, the optical modes are 12Ag + 12Bg, seen in Raman spectra alone; and 14Au + 13Bu, seen in infrared spectra alone.", "Only a few kinds of bond are examined in naming a mode's motion, so it may also stretch others.", "The lines are at their harmonic, transverse frequencies. Stability away from Γ wasn't calculated. Intensities are areas, averaged over directions and for a mole of the formula as it's written. A relative one has the largest as 100, and is null where symmetry forbids the line. Brackets give the direction of the field that is absorbed. Only the main shares of the kinetic energy are given."], "values": {"infrared_active_lines": 27, "strongest_line_cm-1": 164, "its_intensity_km_per_mol": 172, "total_intensity_km_per_mol": 601, "highest_polar_longitudinal_frequency_cm-1": 428, "lines": [{"frequency_cm-1": 52, "symmetry": "Ag", "relative_intensity": null, "raman_active": true, "kinetic_energy": "Sr 76%, P 24%"}, {"frequency_cm-1": 54, "symmetry": "Bu (⊥ b)", "relative_intensity": 1, "raman_active": false, "kinetic_energy": "Sr 57%, P 43%"}, {"frequency_cm-1": 65, "symmetry": "Au (∥ b)", "relative_intensity": 3, "raman_active": false, "kinetic_energy": "Sr 60%, P 40%"}, {"frequency_cm-1": 68, "symmetry": "Ag", "relative_intensity": null, "raman_active": true, "kinetic_energy": "Sr 67%, P 33%"}, {"frequency_cm-1": 75, "symmetry": "Au (∥ b)", "relative_intensity": 5, "raman_active": false, "kinetic_energy": "Sr 85%, P 15%"}, {"frequency_cm-1": 76, "symmetry": "Au (∥ b)", "relative_intensity": 0, "raman_active": false, "kinetic_energy": "Sr 86%"}, {"frequency_cm-1": 77, "symmetry": "Bg", "relative_intensity": null, "raman_active": true, "kinetic_energy": "Sr 90%"}, {"frequency_cm-1": 82, "symmetry": "Bu (⊥ b)", "relative_intensity": 9, "raman_active": false, "kinetic_energy": "Sr 67%, P 33%"}, {"frequency_cm-1": 82, "symmetry": "Ag", "relative_intensity": null, "raman_active": true, "kinetic_energy": "Sr 80%, P 20%"}, {"frequency_cm-1": 91, "symmetry": "Bg", "relative_intensity": null, "raman_active": true, "kinetic_energy": "Sr 81%, P 19%"}, {"frequency_cm-1": 95, "symmetry": "Bu (⊥ b)", "relative_intensity": 1, "raman_active": false, "kinetic_energy": "Sr 94%"}, {"frequency_cm-1": 96, "symmetry": "Au (∥ b)", "relative_intensity": 0, "raman_active": false, "kinetic_energy": "Sr 74%, P 26%"}, {"frequency_cm-1": 100, "symmetry": "Bg", "relative_intensity": null, "raman_active": true, "kinetic_energy": "Sr 76%, P 24%"}, {"frequency_cm-1": 108, "symmetry": "Au (∥ b)", "relative_intensity": 3, "raman_active": false, "kinetic_energy": "Sr 84%, P 16%"}, {"frequency_cm-1": 114, "symmetry": "Bu (⊥ b)", "relative_intensity": 5, "raman_active": false, "kinetic_energy": "Sr 93%"}, {"frequency_cm-1": 116, "symmetry": "Ag", "relative_intensity": null, "raman_active": true, "kinetic_energy": "P 82%, Sr 18%"}, {"frequency_cm-1": 128, "symmetry": "Bg", "relative_intensity": null, "raman_active": true, "kinetic_energy": "P 84%, Sr 16%"}, {"frequency_cm-1": 131, "symmetry": "Au (∥ b)", "relative_intensity": 50, "raman_active": false, "kinetic_energy": "Sr 57%, P 43%"}, {"frequency_cm-1": 131, "symmetry": "Bu (⊥ b)", "relative_intensity": 48, "raman_active": false, "kinetic_energy": "Sr 68%, P 32%"}, {"frequency_cm-1": 148, "symmetry": "Ag", "relative_intensity": null, "raman_active": true, "kinetic_energy": "P 86%"}, {"frequency_cm-1": 153, "symmetry": "Au (∥ b)", "relative_intensity": 10, "raman_active": false, "kinetic_energy": "P 73%, Sr 27%"}, {"frequency_cm-1": 154, "symmetry": "Bg", "relative_intensity": null, "raman_active": true, "kinetic_energy": "P 95%"}, {"frequency_cm-1": 159, "symmetry": "Ag", "relative_intensity": null, "raman_active": true, "kinetic_energy": "P 84%, Sr 16%"}, {"frequency_cm-1": 161, "symmetry": "Bg", "relative_intensity": null, "raman_active": true, "kinetic_energy": "P 93%"}, {"frequency_cm-1": 162, "symmetry": "Au (∥ b)", "relative_intensity": 19, "raman_active": false, "kinetic_energy": "P 71%, Sr 29%"}, {"frequency_cm-1": 164, "symmetry": "Bu (⊥ b)", "relative_intensity": 100, "raman_active": false, "kinetic_energy": "P 59%, Sr 41%"}, {"frequency_cm-1": 172, "symmetry": "Bu (⊥ b)", "relative_intensity": 44, "raman_active": false, "kinetic_energy": "P 69%, Sr 31%"}, {"frequency_cm-1": 180, "symmetry": "Bu (⊥ b)", "relative_intensity": 27, "raman_active": false, "kinetic_energy": "P 84%, Sr 16%"}, {"frequency_cm-1": 182, "symmetry": "Ag", "relative_intensity": null, "raman_active": true, "kinetic_energy": "P 82%, Sr 18%"}, {"frequency_cm-1": 191, "symmetry": "Au (∥ b)", "relative_intensity": 0, "raman_active": false, "kinetic_energy": "P 83%, Sr 17%"}, {"frequency_cm-1": 191, "symmetry": "Bg", "relative_intensity": null, "raman_active": true, "kinetic_energy": "P 87%"}, {"frequency_cm-1": 220, "symmetry": "Ag", "relative_intensity": null, "raman_active": true, "kinetic_energy": "P 93%"}, {"frequency_cm-1": 222, "symmetry": "Bu (⊥ b)", "relative_intensity": 0, "raman_active": false, "kinetic_energy": "P 92%"}, {"frequency_cm-1": 222, "symmetry": "Bg", "relative_intensity": null, "raman_active": true, "kinetic_energy": "P 91%"}, {"frequency_cm-1": 223, "symmetry": "Au (∥ b)", "relative_intensity": 5, "raman_active": false, "kinetic_energy": "P 88%"}, {"frequency_cm-1": 249, "symmetry": "Au (∥ b)", "relative_intensity": 0, "raman_active": false, "kinetic_energy": "P 90%"}, {"frequency_cm-1": 253, "symmetry": "Bg", "relative_intensity": null, "raman_active": true, "kinetic_energy": "P 98%"}, {"frequency_cm-1": 259, "symmetry": "Ag", "relative_intensity": null, "raman_active": true, "kinetic_energy": "P 97%"}, {"frequency_cm-1": 259, "symmetry": "Bu (⊥ b)", "relative_intensity": 1, "raman_active": false, "kinetic_energy": "P 94%"}, {"frequency_cm-1": 387, "symmetry": "Au (∥ b)", "relative_intensity": 9, "raman_active": false, "kinetic_energy": "P 99%", "motion": "stretches P–P"}, {"frequency_cm-1": 389, "symmetry": "Bu (⊥ b)", "relative_intensity": 0, "raman_active": false, "kinetic_energy": "P 99%", "motion": "stretches P–P"}, {"frequency_cm-1": 390, "symmetry": "Bg", "relative_intensity": null, "raman_active": true, "kinetic_energy": "P 100%", "motion": "stretches P–P"}, {"frequency_cm-1": 392, "symmetry": "Ag", "relative_intensity": null, "raman_active": true, "kinetic_energy": "P 100%", "motion": "stretches P–P"}, {"frequency_cm-1": 407, "symmetry": "Bu (⊥ b)", "relative_intensity": 2, "raman_active": false, "kinetic_energy": "P 99%", "motion": "stretches P–P"}, {"frequency_cm-1": 408, "symmetry": "Ag", "relative_intensity": null, "raman_active": true, "kinetic_energy": "P 100%", "motion": "stretches P–P"}, {"frequency_cm-1": 417, "symmetry": "Au (∥ b)", "relative_intensity": 6, "raman_active": false, "kinetic_energy": "P 100%", "motion": "stretches P–P"}, {"frequency_cm-1": 419, "symmetry": "Bg", "relative_intensity": null, "raman_active": true, "kinetic_energy": "P 100%", "motion": "stretches P–P"}, {"frequency_cm-1": 423, "symmetry": "Au (∥ b)", "relative_intensity": 0, "raman_active": false, "kinetic_energy": "P 99%", "motion": "stretches P–P"}, {"frequency_cm-1": 425, "symmetry": "Bg", "relative_intensity": null, "raman_active": true, "kinetic_energy": "P 100%", "motion": "stretches P–P"}, {"frequency_cm-1": 428, "symmetry": "Bu (⊥ b)", "relative_intensity": 0, "raman_active": false, "kinetic_energy": "P 100%", "motion": "stretches P–P"}, {"frequency_cm-1": 428, "symmetry": "Ag", "relative_intensity": null, "raman_active": true, "kinetic_energy": "P 100%", "motion": "stretches P–P"}]}, "structure": {"cell": {"a": 6.152, "b": 11.947, "c": 7.499, "beta": 126.8}, "sites": [["Sr", "2a", 0, 0, 0], ["Sr", "4e", 0.2907, 0.1667, 0.6869], ["P", "4e", 0.1609, 0.6932, 0.3326], ["P", "4e", 0.2912, 0.6319, 0.9345], ["P", "4e", 0.4309, 0.6017, 0.2831]], "relaxed_in": "r²SCAN", "starting_structure": "a calculated one from the Materials Project"}, "ground_state": {"method": "r²SCAN", "program": "dft", "energy_above_hull_meV_per_atom": 0, "magnetic_order": "none"}, "notes_on_the_results": {"notes": ["The Born charges, as means over directions and each element's atoms, are 2.62 for Sr and −1.31 for P. A line's dipole needn't follow from the mean Born charges, since their principal values run from 2.03 to 3.17 for Sr and from −1.82 to −0.59 for P.", "The remaining notes are on the crystal's structure and ground state.", "At its size, the gap in r²SCAN is typically 20 to 40% too narrow, by our tests, and can be under half the real one."]}, "run_times": {"this_property": ["r²SCAN DFPT Γ-point phonons, permittivity and Born charges with their ground state (18 atoms, 60 k-points, further k-points of its own for the field's response): 1.9 min on 16 vCPUs (AMD EPYC)."]}}